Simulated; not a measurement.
{"property": "core-level binding energies and their shifts (XPS)", "surface": "bare amorphous InGaZnO₄", "species": "SiH3(NiPr2) ((diisopropylamino)silane), after a reaction on the surface. It is split into C6H16NSi (bonded to the surface's Ga and O) and H (bonded to the surface's Zn). Within the adsorbate 1 Si–H bond opened. Within the slab 1 Ga–O bond opened.", "structure_from": "r²SCAN+rVV10 in our DFT code relaxed it, after a search with a learned potential. That search was for the whole adsorbate and met this product on the way, so other products may lie lower, and the barrier to it wasn't calculated. In that functional it lies at -3.06 eV from the clean slab and the free adsorbate.", "series": ["Core levels of the products of the adsorption of the monoaminosilanes on bare amorphous InGaZnO₄, changing the amino group"], "slab": "The slab was cut from a glass that the learned potential PET-MAD-S 1.6 quenched from the melt, and that r²SCAN+rVV10 relaxed to zero stress. Its lower part is held, and carries three split water molecules. That potential placed the water, and annealed the slab, and r²SCAN+rVV10 then chose among several forms. Here its cell has 51 O, 12 Zn, 12 In, 12 Ga, 23 H, Si, 6 C and N in all, on 1.16 nm², which makes 0.86 of the added species per nm². This is one patch of 1.2 nm² of one glass, whose sites differ from each other and from other patches'.", "definition": "A binding energy is the energy that takes one electron out of that atom's core shell, with the other electrons relaxed and the nuclei held, as in the main line of an X-ray photoelectron spectrum (XPS). It counts from the clean face's vacuum level, with the substrate's own lines held where they are on the clean face, as spectra are aligned in practice. A measured spectrum counts from the sample's Fermi level, and so lies several eV lower, so it's the distances between the lines here, the substrate's included, that compare with one. A shift is this line less the other, so that a positive one is a higher binding energy. Its initial-state part is the change in the depth of the shell's Kohn–Sham level without a hole, and its final-state part is the rest, which is negative where the hole is better screened. Satellites, multiplets and vibrations are left out.", "method": "Plane-wave PAW DFT in VASP 6.6.1, in r²SCAN, HSE06 and PBEsol, all on that one structure, with a cutoff of 450 eV, real-space projectors, Gaussian smearing of 0.05 eV, the Γ point, and the Coulomb kernel cut off across the vacuum. The PAW files are O, Zn, In_d, Ga_d, H, Si_GW, C and N_GW. Each energy is the difference of two self-consistent total energies, with and without the hole (ΔSCF). The hole is spherical and has no spin, and the rest of the core is frozen. The runs have no spin. The electron leaves the slab. Our own classical correction turns the thin slab, with a hole in every cell, into a thick solid with one hole. It treats the hole as a charge in a layered dielectric (after Komsa and Pasquarello, Phys. Rev. Lett. 110, 095505, 2013), whose permittivity is the slab's own answer to a field in r²SCAN. With a hole the bands' fillings are held, with few or no empty bands, so VASP's warnings of too few bands and of their order are expected. The energy is minimised until a step gains under 3 meV, or for at most 16 steps (twice, if those still gain over 30), in PBEsol from the ground state's orbitals, and then in each other functional from the last one's. That aims at the state which grows out of the ground state, though where the hole pulls an empty level down, electrons can drift into it. Charges are Bader's, from critic2, and count the hole's own. They're only a rough guide to a shift, since a hole makes its atom's basin swell, and the border between two atoms of one element moves easily. So a species' gain of Bader electrons overstates what the hole draws from the slab, most of all where its atom is bonded to the surface. A bond here is a distance within about 0.4 Å of the sum of two covalent radii. For H that is 0.3 Å, so a line's fragment may be named without an H that bridges to the surface.", "scale": "The calculation gives only differences, so each functional is made to match one measured line of each element, which no shift depends on: Si 2p3/2 at 107.1 eV in SiH4 gas (our estimate from the 107.3 eV that Ozaki et al., 2016 give for Si 2p, which we take for the doublet's centre); N 1s at 405.52 eV in NH3 gas (as given by Jana and Herbert, 2023); C 1s at 290.84 eV in CH4 gas (as given by Wang and Chong, 2025); O 1s at 539.9 eV in H2O gas (as given by Ozaki et al., 2016); Ga 2p3/2 at 1116.4 eV from the Fermi level in gallium (as given by the X-Ray Data Booklet), with HSE06 made to match r²SCAN on GaMe3 gas instead; Zn 2p3/2 at 1021.8 eV from the Fermi level in zinc (as given by the X-Ray Data Booklet), with HSE06 made to match r²SCAN on ZnMe2 gas instead; In 3d5/2 at 443.9 eV from the Fermi level in indium (as given by the X-Ray Data Booklet), with HSE06 made to match r²SCAN on InMe3 gas instead. ", "known_errors": "Our lab check was on OH, water and small molecules on oxides, half of them on TiO₂. r²SCAN missed 14 measured shifts between two lines of one element in one sample by 0.30 eV on average, or 11% of their mean size (HSE06 by 0.31 eV and PBEsol by 0.29 eV), and by 1.1 at most, and had the right sign in 14 of the 14 of 0.2 eV or more. It missed 4 distances between lines of unlike elements by 0.34 eV on average, or 0.16% (HSE06 by 0.26 eV and PBEsol by 0.53 eV), and by 0.5 at most. That met our own marks. It had no case like this one, with such a species on this sort of substrate, so these values' errors may be larger. The scale of Ga, Zn and In is set in a metallic crystal, and carries over to other materials less well. On such scales r²SCAN's binding energies of gases were off from measurements by -0.1 to +0.1 eV for Sn, -1.2 to -0.3 eV for Ti, -1.1 to -0.3 eV for Cr, +0.3 to +0.4 eV for Fe and +0.2 to +0.9 eV for Co (at most 0.3%), and no other element was tested. A distance between such a line and another element's has that error too, and shifts between like compounds should be surer. On the molecules by which we chose the PAW files, r²SCAN's shifts differed on average from those of all-electron PySCF, whose whole core relaxes, by 0.18 eV for Si (7%; 6 molecules; 0.11 eV in the final-state part alone), 0.04 eV for N (1%; 8 molecules; 0.02 eV in the final-state part alone), 0.05 eV for C (1%; 10 molecules; 0.03 eV in the final-state part alone), 0.03 eV for O (2%; 8 molecules; 0.05 eV in the final-state part alone), 0.04 eV for Ga (2%; 4 molecules; 0.29 eV in the final-state part alone), 0.14 eV for Zn (6%; 3 molecules; 0.29 eV in the final-state part alone) and 0.04 eV for In (2%; 3 molecules; 0.08 eV in the final-state part alone). In tests on a few insulators and semiconductors, a line moved by 0.03 eV on average and 0.16 at most with the holes twice as far apart, at the same coverage (21 holes, in PBEsol); by 0.03 eV on average and 0.10 at most with a thicker slab (9 holes, in PBEsol); by 0.01 eV on average and 0.08 at most with a finer k-mesh (15 holes, in PBEsol); by 0.03 eV on average and 0.13 at most with a cutoff of 600 eV and exact projectors (9 holes, in r²SCAN). Between our thin slabs of one compound, the distance of the substrate's own lines from each other varies by up to about 0.4 eV (0.7 in SrTiO₃). No shift of a surface species from a free molecule was checked against measurements, and such a one also has the error of the face's vacuum level. The lines are for this coverage, and include the field of the species in the other cells. In three PBEsol tests outside metals, a quarter of the coverage moved a line by 0.14 to 0.37 eV, or 14 to 27% of the species' change to the vacuum level. A line also depends on its structure: bonds 0.02 Å shorter moved one molecule's Hf 4f by 0.22 eV.", "substrate": {"about": "Its own lines are of a hole on one atom near the clean slab's middle, which is only 5 Å under its outermost atoms, moved by their initial-state shifts to the mean of that element's atoms there.", "binding_energy_eV": {"In 3d5/2": {"r²SCAN": 450.38, "HSE06": 450.5, "PBEsol": 450.19}, "Ga 2p3/2": {"r²SCAN": 1123.01, "HSE06": 1123.15, "PBEsol": 1122.76}, "Zn 2p3/2": {"r²SCAN": 1027.16, "HSE06": 1027.3, "PBEsol": 1027.0}, "O 1s": {"r²SCAN": 536.04, "HSE06": 536.05, "PBEsol": 536.09}}, "standard_deviation_of_those_atoms'_levels_in_r²SCAN_eV": {"In": 0.25, "Ga": 0.2, "Zn": 0.23, "O": 0.27}, "electronic_permittivity_in_the_slab's_middle_in_r²SCAN": 4.2, "change_of_the_vacuum_level_from_the_clean_face's_in_r²SCAN_eV": -1.29}, "lines": [{"line": "Si 2p3/2", "atom": "Si1", "which_is": "Si in C6H16NSi, bonded to 2 H and N, and to O of the surface", "atoms_like_it_with_itself": 1, "bond_lengths_ang": {"H": [1.47, 1.48], "N": [1.85], "surface O": [1.6]}, "height_over_the_clean_face's_outermost_heavy_atom_ang": 1.1, "binding_energy_eV": {"r²SCAN": 107.61, "HSE06": 107.7, "PBEsol": 107.47}, "shifts": [{"from": "free SiH3(NiPr2)'s Si bonded to 3 H and N", "eV": {"r²SCAN": 1.2, "HSE06": 1.26, "PBEsol": 1.09}, "initial-state_part_in_r²SCAN_eV": 2.2, "final-state_part_in_r²SCAN_eV": -1.0}], "in_r²SCAN": {"bader_charge_without_and_with_the_hole_e": [2.87, 2.46], "species'_gain_of_bader_electrons_with_the_hole": 0.32, "correction_for_the_hole's_images_already_included_eV": 3.01}}, {"line": "N 1s", "atom": "N2", "which_is": "N in C6H16NSi, bonded to 2 C and Si, and to Ga of the surface", "atoms_like_it_with_itself": 1, "bond_lengths_ang": {"C": [1.54, 1.55], "Si": [1.85], "surface Ga": [2.03]}, "height_over_the_clean_face's_outermost_heavy_atom_ang": 0.6, "binding_energy_eV": {"r²SCAN": 405.64, "HSE06": 405.8, "PBEsol": 405.72}, "shifts": [{"from": "free SiH3(NiPr2)'s N bonded to 2 C and Si", "eV": {"r²SCAN": 2.01, "HSE06": 2.14, "PBEsol": 1.91}, "initial-state_part_in_r²SCAN_eV": 3.56, "final-state_part_in_r²SCAN_eV": -1.55}], "in_r²SCAN": {"bader_charge_without_and_with_the_hole_e": [-1.41, -1.28], "species'_gain_of_bader_electrons_with_the_hole": 0.26, "correction_for_the_hole's_images_already_included_eV": 2.98}}, {"line": "C 1s", "atom": "C3", "which_is": "C in C6H16NSi, bonded to H, 2 C and N", "atoms_like_it_with_itself": 2, "bond_lengths_ang": {"H": [1.09], "C": [1.52, 1.52], "N": [1.54]}, "height_over_the_clean_face's_outermost_heavy_atom_ang": 0.3, "binding_energy_eV": {"r²SCAN": 292.07, "HSE06": 292.18, "PBEsol": 292.02}, "shifts": [{"from": "free SiH3(NiPr2)'s C bonded to H, N and 2 C", "eV": {"r²SCAN": 0.71, "HSE06": 0.77, "PBEsol": 0.59}, "initial-state_part_in_r²SCAN_eV": 1.87, "final-state_part_in_r²SCAN_eV": -1.16}], "in_r²SCAN": {"bader_charge_without_and_with_the_hole_e": [0.26, -0.78], "species'_gain_of_bader_electrons_with_the_hole": 0.14, "range_of_the_like_atoms'_initial-state_shifts_from_this_one_eV": [0.0, 0.15], "correction_for_the_hole's_images_already_included_eV": 2.95}}, {"line": "C 1s", "atom": "C4", "which_is": "C in C6H16NSi, bonded to 3 H and C", "atoms_like_it_with_itself": 4, "bond_lengths_ang": {"H": [1.09, 1.09, 1.09], "C": [1.52]}, "height_over_the_clean_face's_outermost_heavy_atom_ang": 1.5, "binding_energy_eV": {"r²SCAN": 290.77, "HSE06": 290.82, "PBEsol": 290.7}, "shifts": [{"from": "free SiH3(NiPr2)'s C bonded to 3 H and C", "eV": {"r²SCAN": 0.46, "HSE06": 0.51, "PBEsol": 0.37}, "initial-state_part_in_r²SCAN_eV": 1.43, "final-state_part_in_r²SCAN_eV": -0.97}], "in_r²SCAN": {"bader_charge_without_and_with_the_hole_e": [0.01, -1.1], "species'_gain_of_bader_electrons_with_the_hole": 0.13, "range_of_the_like_atoms'_initial-state_shifts_from_this_one_eV": [-0.06, 0.35], "correction_for_the_hole's_images_already_included_eV": 3.09}}, {"line": "O 1s", "atom": "O5", "which_is": "surface O bonded to Ga, and to Si of the species", "atoms_like_it_with_itself": 1, "bond_lengths_ang": {"Ga": [1.81], "species Si": [1.6]}, "height_over_the_clean_face's_outermost_heavy_atom_ang": -0.2, "binding_energy_eV": {"r²SCAN": 537.2, "HSE06": 537.21, "PBEsol": 537.21}, "shifts": [{"from": "the substrate's own line", "eV": {"r²SCAN": 1.16, "HSE06": 1.16, "PBEsol": 1.12}, "initial-state_part_in_r²SCAN_eV": 0.21, "final-state_part_in_r²SCAN_eV": 0.95}], "in_r²SCAN": {"bader_charge_without_and_with_the_hole_e": [-1.48, -0.84], "correction_for_the_hole's_images_already_included_eV": 2.87}}, {"line": "Ga 2p3/2", "atom": "Ga6", "which_is": "surface Ga bonded to 3 O, and to N of the species", "atoms_like_it_with_itself": 1, "bond_lengths_ang": {"O": [1.79, 1.85, 1.89], "species N": [2.03]}, "height_over_the_clean_face's_outermost_heavy_atom_ang": -1.1, "binding_energy_eV": {"r²SCAN": 1124.01, "HSE06": 1124.16, "PBEsol": 1123.75}, "shifts": [{"from": "the substrate's own line", "eV": {"r²SCAN": 0.99, "HSE06": 1.01, "PBEsol": 1.0}, "initial-state_part_in_r²SCAN_eV": 0.89, "final-state_part_in_r²SCAN_eV": 0.1}], "in_r²SCAN": {"bader_charge_without_and_with_the_hole_e": [1.84, 2.18], "correction_for_the_hole's_images_already_included_eV": 2.78}}, {"line": "Zn 2p3/2", "atom": "Zn7", "which_is": "surface Zn bonded to H and 3 O", "atoms_like_it_with_itself": 1, "bond_lengths_ang": {"H": [1.55], "O": [1.93, 2.01, 2.21]}, "height_over_the_clean_face's_outermost_heavy_atom_ang": -1.4, "binding_energy_eV": {"r²SCAN": 1026.93, "HSE06": 1026.98, "PBEsol": 1026.84}, "shifts": [{"from": "the substrate's own line", "eV": {"r²SCAN": -0.22, "HSE06": -0.32, "PBEsol": -0.16}, "initial-state_part_in_r²SCAN_eV": -0.02, "final-state_part_in_r²SCAN_eV": -0.2}], "in_r²SCAN": {"bader_charge_without_and_with_the_hole_e": [1.05, 1.66], "correction_for_the_hole's_images_already_included_eV": 2.69}}], "agreement_of_the_functionals": {"shifts_whose_sign_they_agree_on": 7, "shifts_whose_sign_they_disagree_on": 0, "their_mean_span": "0.13 eV, or 14% of the shifts' mean size"}, "clean_face's_top_atoms'_binding_energies_in_r²SCAN_eV": ["Ga bonded to 4 O, 2.5 Å deep: 1122.68", "Ga bonded to 4 O, 1.2 Å deep: 1123.17", "Zn bonded to 3 O, 3.0 Å deep: 1027.48", "Zn bonded to 3 O, 1.9 Å deep: 1028.13", "O bonded to Ga and In, 0.0 Å deep: 535.19", "O bonded to 2 Ga and Zn, 3.1 Å deep: 536.43", "O bonded to Zn and 2 Ga, 0.9 Å deep: 537.14", "O bonded to Ga, Zn and In, 2.0 Å deep: 536.06", "O bonded to Ga, Zn and In, 2.1 Å deep: 536.50", "O bonded to 3 Ga, 2.8 Å deep: 535.98", "O bonded to 3 Ga, 1.5 Å deep: 537.15", "O bonded to 2 Ga, 0.4 Å deep: 535.70"], "structure": {"about": "In Å, with z along the outward normal. The atoms with lines are numbered, and the rest of the species and the slab's nearest atoms follow.", "cell_ang": [[10.829, 0.0, 0.0], [0.318, 10.751, 0.0], [0.0, 0.0, 26.0]], "atoms": ["Si1 0.00 0.00 0.00", "N2 0.44 -1.74 -0.44", "C3 -0.77 -2.65 -0.73", "C4 -1.70 -2.88 0.45", "O5 -0.65 0.75 -1.24", "Ga6 1.50 -1.64 -2.17", "Zn7 2.37 2.65 -2.40", "H -0.95 -0.03 1.12", "H 1.32 0.53 0.41", "C 1.55 -3.83 0.55", "C 1.41 -2.32 0.62", "C 1.10 -1.89 2.06", "C -1.58 -2.13 -1.91", "H 0.67 -4.34 0.95", "H 1.77 -4.20 -0.45", "H 2.41 -4.11 1.17", "H 2.37 -1.87 0.36", "H 0.13 -2.25 2.40", "H 1.14 -0.81 2.21", "H 1.86 -2.33 2.70", "H -0.34 -3.61 -1.01", "H -2.18 -1.95 0.77", "H -1.20 -3.32 1.31", "H -2.47 -3.57 0.12", "H -1.01 -2.10 -2.84", "H -2.41 -2.83 -2.05", "H -2.01 -1.15 -1.71", "H 2.63 1.94 -1.06", "O 0.98 -0.48 -3.43", "Ga -0.16 0.95 -2.97", "O 1.89 -3.38 -2.67", "O 3.35 -1.43 -1.85", "O 2.72 4.44 -3.03", "O 0.64 2.50 -3.41", "O 3.66 1.31 -3.60", "O -2.83 5.80 -1.97", "O 0.08 -2.54 -5.22", "Ga -2.04 5.75 -3.56", "O 4.35 -4.34 -1.01", "Ga 3.77 -3.21 -2.26", "O -1.32 0.32 -4.27", "O -2.48 7.06 -4.79", "Ga 0.00 -0.69 -5.23", "O -0.19 5.44 -3.45", "Zn -3.22 0.28 -4.05", "Ga 1.57 5.81 -3.41", "O 6.25 0.44 -2.70", "Zn 4.48 -0.14 -2.54", "In 3.91 4.49 -4.78", "Ga 3.13 1.05 -5.32", "Zn 5.59 2.11 -3.40"]}, "run_times": ["the ground state of a slab in VASP, in PBEsol and then r²SCAN and then HSE06, with its answer to a field (118 atoms): 1,483 s on 16 vCPUs (AMD EPYC).", "a core hole of a slab in VASP, in PBEsol and then r²SCAN and then HSE06, 7 runs (118 atoms): 758 to 2,310 s each on 16 vCPUs (AMD EPYC, Intel Xeon)."]}